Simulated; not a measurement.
{"formula": "Na2Ca2(CO3)3", "space_group": "Amm2", "property": "spin–orbit splittings at the band edges", "method": {"name": "r²SCAN with spin–orbit coupling", "program": "dft", "known_error": "In our tests on 11 semiconductors with no atom heavier than tellurium, r²SCAN's split-off energies were typically 5% under the measured ones (in Carrier and Wei, arXiv:cond-mat/0403409), while its gaps are usually too narrow, and its spin splittings have had only one test against measurement (Sakano et al., arXiv:1205.3005)."}, "notes": ["The bands, and so the gap, were made self-consistent with spin–orbit coupling, with no atom moved.", "The remaining notes are on the crystal's structure and ground state.", "The gap in r²SCAN is typically 20 to 30% too narrow, by our tests."], "structure": {"cell": {"a": 4.945, "b": 11.005, "c": 7.072}, "sites": [["Na", "2a", 0, 0, 0], ["Na", "2b", 0.5, 0, 0.3114], ["Ca", "4d", 0, 0.2162, 0.3846], ["C", "2a", 0, 0, 0.6123], ["C", "4e", 0.5, 0.2051, 0.0576], ["O", "2a", 0, 0, 0.4273], ["O", "4d", 0, 0.1018, 0.6992], ["O", "4e", 0.5, 0.1957, 0.4636], ["O", "8f", 0.2735, 0.1547, 0.1023]], "relaxed_in": "r²SCAN", "starting_structure": "a measured one from the Crystallography Open Database"}, "values": {"r²SCAN_gap_without_the_coupling_eV": 5.44, "r²SCAN_gap_with_the_coupling_eV": 5.44, "valence_top_at": "Γ", "conduction_bottom_at": "Γ", "valence_spin_splitting_meV": 0, "valence_spin_splitting_coefficient_α_eV_Å": "under 0.05", "conduction_spin_splitting_meV": 0, "conduction_spin_splitting_coefficient_α_eV_Å": "under 0.05"}, "measured": ["Measured: optical gap 6.05 eV (powder, UV cutoff edge in diffuse reflectance)."], "ground_state": {"method": "r²SCAN", "program": "dft", "energy_above_hull_meV_per_atom": 0, "magnetic_order": "none"}, "notes_on_the_results": {"notes": ["Without the coupling, neither edge is a threefold level that lies clear of the other bands, so no split-off energy is given.", "Spins at the valence edge: the band's two branches lie within 1 meV of each other. Near Γ they have no splitting that is linear in k, or one with a coefficient under 0.05 eV Å. The fit gives about 0.006, which is too small to be resolved here.", "Spins at the conduction edge: the band's two branches lie within 1 meV of each other. Near Γ they have no splitting that is linear in k, or one with a coefficient under 0.05 eV Å."]}, "run_times": {"this_property": ["r²SCAN+SOC single point with band energies (16 atoms, 48 k-points, with a search for the band edges over many further k-points): 29 s on 16 vCPUs (AMD EPYC)."]}}